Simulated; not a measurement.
{"formula": "Sr3Co2O4Cl2", "space_group": "I4/mmm", "property": "magnetic ordering temperature, exchange couplings and magnons", "method": {"name": "r²SCAN linear response, with a classical Monte Carlo", "program": "The DFT code and UppASD 6.0.2"}, "notes": ["The spins are turned slightly, with all the electrons free to relax, and the energy is mapped on E = −Σ J e·e over pairs of unit vectors, so a positive J favours parallel spins.", "The magnons are from linear spin-wave theory without anisotropy.", "The response leaves out the U with which the crystal was relaxed.", "The Curie–Weiss temperature is much rougher than an ordering temperature, and can have the wrong sign where couplings compete.", "A coupling's neighbours are the number of such pairs that an atom of its first site has, on average.", "With the same couplings, quantum spins S would have mean-field and Curie–Weiss temperatures (S + 1)/S times as large as these classical ones.", "The remaining notes are on the crystal's structure and ground state.", "In our tests on oxides, the gap in r²SCAN with a U missed measured ones by 0.5 eV on average, and was about as often too wide as too narrow.", "r²SCAN+U can choose the wrong magnetic order, or give one to a crystal that really has none."], "caution": "Some of these results are doubtful; see the notes after them.", "values": {"neel_temperature_K": 211, "mean_field_temperature_K": 347, "curie_weiss_temperature_K": -171, "model_keeps_the_order": true, "magnon_bandwidth_meV": 80, "fastest_magnon_speed_km_per_s": 25, "slowest_magnon_speed_km_per_s": 0.14, "mean_spins_with_what_they_induce_μB": {"Co": 2.83}, "chief_couplings": [{"pair": "Co–Co", "distance_Å": 3.36, "neighbours": 1, "spins": "parallel", "J_meV": 12.5}, {"pair": "Co–Co", "distance_Å": 4.01, "neighbours": 4, "spins": "opposed", "J_meV": -16.0}, {"pair": "Co–Co", "distance_Å": 5.68, "neighbours": 4, "spins": "parallel", "J_meV": 2.6}]}, "structure": {"cell": {"a": 4.013, "c": 22.365}, "sites": [["Sr", "2a", 0, 0, 0], ["Sr", "4e", 0, 0, 0.1505], ["Co", "4e", 0, 0, 0.4249], ["O", "8g", 0, 0.5, 0.0768], ["Cl", "4e", 0, 0, 0.2973]], "relaxed_in": "r²SCAN+U (U = 2.3 eV on Co)", "starting_structure": "a calculated one from the Materials Project"}, "ground_state": {"method": "r²SCAN+U", "program": "dft", "energy_above_hull_meV_per_atom": 26, "magnetic_order": "antiferromagnetic"}, "notes_on_the_results": {"notes": ["In this calculation it is an insulator.", "All of one atom's couplings add up to: Co +89.8 meV. In such a sum each counts as positive where it favours this order. The model fades them out between 7 and 14 Å, and each sum is of the faded ones, though the chief couplings are given whole. In the model, parallel spins lie 67 meV per spin above this order, with the structure held.", "In the model this order is stable against every small turn, so no spiral, canting or other order lies lower.", "In one direction its order has next to no stiffness, since its layers or chains are hardly coupled or since couplings cancel, and a lone layer or chain of such spins never quite orders. So the Monte Carlo's figure is only an estimate: the temperature at which the order spreads across the finite sample that was simulated, or across one of its layers. Whether and where the real crystal orders would depend on its anisotropy and on quantum fluctuations, which are left out.", "The response is on a k-mesh of 60 points, with a smearing of 0.05 eV."]}, "run_times": {"this_property": ["r²SCAN single point (22 atoms, 48 k-points, spin-polarised, light settings): 1.7 min on 4 vCPUs (AMD EPYC).", "r²SCAN single point with exchange couplings (22 atoms, 60 k-points, spin-polarised): 8.2 min on 16 vCPUs (Intel Xeon).", "UppASD, classical Heisenberg Monte Carlo temperature scan with the model's ground state and spin waves (4 spins and 242 couplings per cell, supercells of some thousands of spins): 3.7 min on 2 vCPUs (AMD EPYC).", "Together these used 2.4 vCPU-hours."]}}